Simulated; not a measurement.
{"formula": "Ba2Pt6GaSn", "space_group": "C2/m", "property": "relaxed structure and formation energy", "method": {"name": "r²SCAN", "program": "our DFT code", "known_error": "On alloys and other crystals with few anions or none in our tests, it missed measured formation enthalpies by 0.05 eV per atom and volumes by 1.5% on average. Its competing phases and elements may have used any of our builds. Put on one zero, their energies agreed within 0.13 meV per atom in nine of ten, but about one magnetic run in fifty ended in another state."}, "notes": ["A learned potential took the relaxation's first steps, and DFT finished it. No distortion of lower symmetry was looked for, except any that an order of spins or orbitals brings, so the crystal may be unstable against one.", "The values with spin–orbit coupling rest on a further run, with no atom moved. All the others leave it out. In our tests on six compounds, our DFT code and VASP differed by 0.01 eV per atom on average in the coupling's effect on the formation energy.", "The hull is built from a list of measured and predicted phases of these elements, in the same method. Most of those were relaxed by a learned potential and then loosely by DFT, which in a few left the potential's cell as it was.", "In our tests the cohesive energies of 22 transition metals missed by 0.4 eV per atom on average, and a compound carries its elements' errors in proportion.", "The states at the Fermi level are averaged over about 0.1 eV.", "A label such as Pt1 counts that element's sites, in the structure's order.", "The formation energy is relative to bcc Ba, fcc Pt, α-Ga and grey Sn.", "Our list of phases has no other structure of this formula, so none was compared.", "r²SCAN puts grey tin, the reference for Sn, about 0.1 eV per atom too far below white tin, the metal (against the real difference in Mehl et al., arXiv:2010.07168). So a metal's formation energy can be about 0.1 eV too high for each Sn atom, as our fit to measured intermetallics also finds, with a wide scatter. That changes its energy above the hull only where elemental Sn is a competing phase."], "structure": {"cell": {"a": 12.62, "b": 5.632, "c": 8.649, "beta": 131.55}, "sites": [["Ba", "4i", 0.2549, 0, 0.6989], ["Pt", "4i", 0.2468, 0, 0.1119], ["Pt", "8j", 0.0302, 0.2457, 0.7848], ["Ga", "2a", 0, 0, 0], ["Sn", "2d", 0, 0.5, 0.5]], "relaxed_in": "r²SCAN", "before_relaxation": {"source": "a calculated one from the Alexandria database", "space_group": "C2/m", "cell": {"a": 12.739, "b": 5.698, "c": 8.723, "beta": 131.71}, "sites": [["Ba", "4i", 0.2541, 0, 0.7013], ["Pt", "4i", 0.2475, 0, 0.1081], ["Pt", "8j", 0.0282, 0.246, 0.7833], ["Ga", "2a", 0, 0, 0], ["Sn", "2d", 0, 0.5, 0.5]]}}, "values": {"formation_energy_eV_per_atom": -0.752, "energy_above_hull_meV_per_atom": 55, "cohesive_energy_eV_per_atom": 5.18, "band_gap_eV": 0.0, "states_at_fermi_level_per_eV_per_atom": 0.32, "unenhanced_sommerfeld_coefficient_mJ_per_K2_per_mol_of_atoms": 0.76, "density_g_per_cm3": 11.79, "volume_Å3_per_atom": 23.0, "magnetic_order": "none", "formation_energy_with_spin_orbit_eV_per_atom": -0.707, "band_gap_with_spin_orbit_eV": 0.0, "states_at_fermi_level_with_spin_orbit_per_eV_per_atom": 0.36, "dimensions_of_bonding": 3, "is_polar": false, "nearest_neighbours_Å": {"Pt–Ga": 2.54, "Pt–Sn": 2.65, "Ba–Pt": 3.26}, "neighbours": {"Ba": "11 Pt at 3.26 to 3.65 Å, 2 Ga at 3.69 Å and 2 Sn at 3.73 Å [1 more Sn at 4.43 Å]", "Pt1": "1 Ga at 2.58 Å, 4 Pt (2 at 2.67 and 2 at 2.73 Å), 1 Sn at 2.69 Å and 3 Ba (2 at 3.26 and 1 at 3.64 Å) [2 more Pt at 3.45 Å]", "Pt2": "1 Ga at 2.54 Å, 1 Sn at 2.65 Å, 4 Pt at 2.67 to 2.86 Å and 4 Ba at 3.35 to 3.65 Å", "Ga": "6 Pt (4 at 2.54 and 2 at 2.58 Å) and 4 Ba at 3.69 Å", "Sn": "6 Pt (4 at 2.65 and 2 at 2.69 Å) and 4 Ba at 3.73 Å [2 more Ba at 4.43 Å]"}, "lowest_mixture_of_other_formulas": [{"formula": "Ba3Pt11Ga4", "space_group": "C2/m", "share_of_atoms": 0.45, "formation_energy_eV_per_atom": -0.824, "structure_is_from": "our own calculations"}, {"formula": "BaPt2", "space_group": "Fd-3m", "share_of_atoms": 0.338, "formation_energy_eV_per_atom": -0.863, "structure_is_from": "the Materials Project"}, {"formula": "PtSn", "space_group": "P6_3/mmc", "share_of_atoms": 0.15, "formation_energy_eV_per_atom": -0.607, "structure_is_from": "the Materials Project"}, {"formula": "BaPt2Sn2", "space_group": "P2_1/m", "share_of_atoms": 0.062, "formation_energy_eV_per_atom": -0.869, "structure_is_from": "OQMD"}], "energy_above_that_mixture_meV_per_atom": 55}, "notes_on_the_results": {"notes": ["No lower state came from starting with parallel spins."]}, "run_times": {"relaxation_and_ground_state": ["The learned potential PET-MAD, first guess at the structure, which DFT may not use (10 atoms): 15 s on 4 vCPUs (AMD EPYC).", "Our DFT code, r²SCAN single point, 2 runs (10 atoms): 14 s (160 k-points, light settings) and 19 s (45 k-points, spin-polarised) on 4 vCPUs (AMD EPYC).", "Our DFT code, r²SCAN single point, 3 runs (10 atoms): from 10 s (160 k-points, spin-polarised, light settings) to 13 s (384 k-points) on 16 vCPUs (AMD EPYC), summing to 34 s.", "Our DFT code, r²SCAN relaxation (10 atoms, 180 k-points, 6 steps): 20 s on 16 vCPUs (AMD EPYC).", "Our DFT code, r²SCAN single point with band energies (10 atoms, 200 k-points, bands at 300 k-points): 18 s on 16 vCPUs (AMD EPYC).", "Our DFT code, r²SCAN single point with density of states (10 atoms, 75 k-points, 600-point k-mesh for the density of states): 18 s on 16 vCPUs (AMD EPYC).", "Our DFT code, r²SCAN+SOC single point with density of states (10 atoms, 75 k-points, 600-point k-mesh for the density of states): 45 s on 16 vCPUs (AMD EPYC).", "Together these used 39 vCPU-minutes."]}}